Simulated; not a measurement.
{"formula": "RbGaSn", "space_group": "P6_3/mmc", "property": "refractive index and optical absorption", "method": {"name": "r²SCAN by independent particles, moved to HSE06's gap, without excitons, local fields, phonons or spin–orbit coupling", "program": "dft"}, "notes": ["Optical spectrum by independent particles, in the DFT code with r²SCAN, without excitons, local fields, phonons or spin–orbit coupling. Every transition is moved up by 0.33 eV, which makes the least direct gap 0.42 eV, as in HSE06. That is also its band gap."], "caution": "Some of these results are doubtful; see the notes after them.", "values": {"refractive_index_at_589_nm": null, "onset_of_direct_absorption_at_1_per_μm_eV": null}, "structure": {"cell": {"a": 4.562, "c": 11.775}, "sites": [["Rb", "2a", 0, 0, 0], ["Ga", "2c", "1/3", "2/3", 0.25], ["Sn", "2d", "1/3", "2/3", 0.75]], "relaxed_in": "r²SCAN", "starting_structure": "a calculated one from the Alexandria database"}, "ground_state": {"method": "r²SCAN", "program": "dft", "energy_above_hull_meV_per_atom": 10, "magnetic_order": "none"}, "notes_on_the_results": {"notes": ["The unshifted direct gap is under 0.15 eV. The dipoles grow as one over that gap, and a shift doesn't shrink them, so the absorption near the edge can be far too high. So none of the figures in these notes is given as a value.", "The transition across r²SCAN's least direct gap, at Γ, is forbidden or nearly so: its Kane energy 2|p|²/m is under 0.01 eV. The first one at that point whose mean Kane energy is 1 eV or more lies 0.09 eV higher.", "Averaged over polarisations, absorption reaches 1 per μm (10⁴ cm⁻¹) at 0.47 eV, which is 0.06 eV above the band gap of 0.42 eV, and 10 per μm at 0.52 eV. At 589 nm (2.10 eV) it is 32 per μm.", "Some polarisation reaches 1 per μm at 0.47 eV, and at 0.97 eV all of them do, a spread of 0.50 eV. By axis, it is first reached at 0.47 eV across c and 0.97 eV along c.", "Up to 7 eV, the mean ε₂, smoothed by 0.1 eV, has peaks of 18 at 0.6 eV, 21 at 1.3 eV and 18 at 3.0 eV.", "With the ions held, the mean permittivity is 23.08 in the static limit, for a long-wave index of 4.80 and a birefringence of 3.327. At 589 nm the mean refractive index is 2.56 (2.76 across c and 2.45 along c), with a birefringence of 0.315. That photon's energy lies above the direct gap, so the index there is the real part of a complex one, and can change fast with the wavelength. The mean index rises by 0.4787 from 656 to 486 nm, for an Abbe number of 3.3, which doesn't count, since the crystal absorbs at or near those wavelengths.", "Sunlight (AM1.5G) offers 66.8 mA/cm² above the band gap of 0.42 eV, of which a film 500 nm thick on a mirror, with no reflection at its front, absorbs 66.8. With only the radiative loss of a perfect absorber with that gap, the film's efficiency would be 10.5%.", "The shift exceeds the gap that it corrects, so the strength of the absorption near the edge is uncertain.", "The remaining notes are on the crystal's structure and ground state.", "In r²SCAN, a gap as narrow as this crystal's is often half the real one, or less."], "on_the_method": {"known_error": "Our tests don't cover a spectrum that fails its checks."}}, "run_times": {"this_property": ["HSE06 single point with band energies, 2 runs (6 atoms, 108 k-points): 23 s (bands at 3 k-points) and 28 s (bands at 4 k-points) on 16 vCPUs (Intel Xeon).", "r²SCAN single point with independent-particle optics (6 atoms, 400 k-points, 73 bands, k·p interpolation between the k-points): 50 s on 4 vCPUs (Intel Xeon).", "r²SCAN single point with independent-particle optics (6 atoms, 400 k-points, 1 k-point for the optics, 9 empty bands): 19 s on 4 vCPUs (Intel Xeon).", "Together these used 18 vCPU-minutes."]}}